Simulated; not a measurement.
{"material": "amorphous Al₇₇Hf₂₃ oxynitride with 6% N", "family": "amorphous high-κ oxides", "design": {"base": "Al", "second": "Hf", "second_percent": 23, "third": null, "third_percent": 0, "fourth": null, "fourth_percent": 0, "nitrogen": 6}, "nominal_atomic_percent": {"Al": 29.98, "Hf": 8.96, "N": 3.66, "O": 57.4}, "method": "One cell of this glass, which learned potentials quenched from the melt and DFT then relaxed. One cell's values scatter about the glass's. Springs kept the hot anions from pairing. So fast a quench leaves more disorder than a real glass has, and the composition may really crystallise or unmix. VASP then calculated the cells in r²SCAN+rVV10 at one k-point, without spin. A cell counts as relaxed if no force is over 0.15 eV/Å. A learned potential proposes how the ions follow a strain or a field, and directions in which it slides are pinned. That can leave one cell's modulus a fifth too high. The moduli are Voigt's averages, an upper bound. Neighbours are counted within 1.32 times the cation's usual distance to its three nearest anions, and their means are over the cations. The mean bond length averages each kind of bond's median. The formation energy is from the elements' crystals and molecules, whose runs had their own cutoff and k-meshes, with no correction. The electrons' responses are plain r²SCAN's. The spectrum is of independent electrons on a finer mesh, with the empty bands raised by HSE06's shift. Tauc's line is fitted where α is 30,000 to 200,000 per cm, and no gap is given where it ends well below the cells' lowest transitions. The index is at 633 nm, from ε∞ in a finite field, with that spectrum's dispersion.", "check_against_measurements": {"summary": "Against measurements on dense films and bulk glasses of oxides and oxynitrides, this method's mean error, and its root-mean-square error in a change, were: density 1% low and 5% (45 cases); Young's modulus 18% low and 21% (29 cases); index 1% high and 3% (34 cases); dielectric constant κ 3% low and 37% (76 cases); Tauc gap 13% low and 23% (31 cases, and 1 with no value). Over amorphous materials of all sorts, they were 1% high and 2% for 50 bond lengths, and 1% high and 13% for 53 coordination numbers. No formation energy or thermal conductivity was compared.", "properties": {"density": {"bar": "met", "least_change_taken_as_resolved": "12%"}, "Young's modulus": {"bar": "missed, with an error in a change of 21% (23% among films), against a bar of 11% and 64% for predicting no change", "least_change_taken_as_resolved": "26%"}, "refractive index": {"bar": "missed, with an error in a change of 4.1% among films, against a bar of 3.5% and 19% for predicting no change", "least_change_taken_as_resolved": "7%"}, "dielectric constant κ": {"bar": "missed, with an error in a change of 37% (45% among films), against a bar of 15% and 90% for predicting no change", "least_change_taken_as_resolved": "57%"}, "Tauc gap": {"bar": "missed, with an error in a change of 23%, against a bar of 9% and 39% for predicting no change", "least_change_taken_as_resolved": "26%"}, "mean bond length": {"bar": "missed, with an error in a change of 2.7% among films, against a bar of 2% and 22% for predicting no change", "least_change_taken_as_resolved": "4%"}, "mean coordination number": {"bar": "missed, with an error in a change of 13% (15% among films), against a bar of 10% and 69% for predicting no change", "least_change_taken_as_resolved": "17%"}}}, "atoms_in_the_cell": {"Al": 30, "Hf": 9, "N": 4, "O": 57}, "density_g_per_cm3": 4.96, "youngs_modulus_gpa": 171.801, "mean_coordination": 5.0, "mean_bond_length_angstrom": 1.903, "formation_energy_ev_per_atom": -3.205, "static_dielectric_constant": 10.424, "refractive_index": 1.818, "tauc_gap_ev": 5.469, "bulk_modulus_gpa": 134.469, "shear_modulus_gpa": 66.741, "electronic_dielectric_constant": 3.233, "hse06_gap_between_levels_at_gamma_ev": 5.164, "failures": [], "structure_from_the_learned_potential": {"cubic_cell_side_angstrom": 10.445, "positions_angstrom": {"Al": [[5.466, 9.649, 2.176], [8.361, 7.815, 9.06], [8.01, 9.038, 3.221], [3.042, 8.986, 10.414], [2.953, 9.991, 3.44], [3.302, 1.462, 5.998], [7.237, 0.392, 10.049], [0.13, 10.305, 3.469], [4.471, 3.086, 3.75], [2.038, 4.92, 2.308], [5.297, 7.39, 8.997], [2.699, 6.641, 7.311], [1.311, 3.962, 6.371], [9.771, 5.339, 0.503], [6.642, 9.454, 7.389], [6.35, 1.349, 4.315], [1.777, 7.521, 4.306], [2.045, 9.491, 6.573], [1.204, 2.536, 3.809], [4.066, 6.922, 2.332], [7.778, 3.684, 6.027], [6.012, 5.486, 4.494], [4.611, 8.388, 5.331], [7.538, 3.653, 9.462], [6.967, 6.665, 6.623], [1.79, 4.427, 9.591], [0.832, 7.531, 8.886], [6.38, 2.346, 1.244], [9.73, 3.411, 7.952], [9.584, 8.235, 6.059]], "Hf": [[9.394, 5.655, 4.097], [4.904, 4.675, 0.091], [9.316, 0.694, 6.029], [9.945, 9.105, 0.518], [7.346, 6.486, 1.58], [4.256, 0.401, 8.52], [4.595, 4.292, 7.294], [2.982, 1.707, 1.228], [1.269, 1.352, 8.964]], "N": [[9.033, 7.039, 0.148], [2.984, 0.382, 10.139], [2.511, 0.568, 7.495], [6.835, 7.728, 8.085]], "O": [[9.783, 7.83, 8.015], [6.821, 8.463, 1.892], [9.361, 9.914, 2.18], [4.328, 8.84, 9.165], [1.046, 5.071, 0.75], [2.055, 8.239, 7.865], [0.334, 9.62, 6.301], [1.736, 2.74, 10.43], [0.144, 0.242, 10.073], [6.332, 0.3, 8.552], [7.602, 2.084, 10.316], [8.273, 9.447, 9.85], [5.651, 6.088, 2.83], [6.644, 10.196, 3.669], [5.949, 4.201, 8.836], [7.618, 1.935, 5.436], [10.278, 1.421, 4.37], [1.099, 3.457, 8.135], [2.912, 3.269, 2.84], [4.718, 4.369, 4.878], [4.657, 1.676, 4.813], [4.364, 2.282, 7.328], [9.293, 4.262, 9.573], [6.487, 4.956, 6.5], [4.291, 8.643, 3.622], [8.511, 6.79, 5.872], [1.359, 8.281, 10.439], [0.303, 7.002, 5.025], [8.005, 3.249, 7.729], [4.384, 6.431, 7.828], [2.035, 2.643, 5.418], [9.931, 4.094, 6.196], [2.648, 5.066, 6.484], [2.541, 6.413, 3.236], [2.904, 7.81, 5.703], [10.022, 1.589, 7.676], [3.494, 4.314, 9.123], [1.439, 9.005, 3.361], [4.071, 0.406, 2.407], [4.683, 2.714, 0.721], [1.501, 5.969, 8.669], [8.989, 5.193, 2.079], [1.564, 1.021, 2.726], [8.411, 7.246, 3.255], [6.077, 2.566, 2.997], [3.523, 5.473, 1.308], [7.681, 4.624, 4.448], [5.783, 6.571, 0.03], [0.681, 4.287, 3.527], [8.181, 9.619, 6.666], [5.096, 9.579, 6.549], [2.784, 10.382, 5.132], [5.816, 7.104, 5.334], [3.994, 8.384, 1.296], [6.84, 4.245, 0.775], [9.254, 9.437, 4.501], [6.212, 0.455, 1.029]]}}, "structure_relaxed_by_dft": {"cubic_cell_side_angstrom": 10.424, "positions_angstrom": {"Al": [[5.444, 9.618, 2.157], [8.353, 7.802, 9.029], [7.988, 9.018, 3.215], [3.031, 8.963, 10.389], [2.934, 9.975, 3.428], [3.298, 1.456, 5.989], [7.231, 0.391, 10.028], [0.116, 10.288, 3.465], [4.46, 3.082, 3.745], [2.041, 4.915, 2.307], [5.289, 7.376, 8.985], [2.69, 6.634, 7.298], [1.306, 3.957, 6.342], [9.758, 5.319, 0.508], [6.624, 9.443, 7.371], [6.334, 1.338, 4.307], [1.768, 7.505, 4.308], [2.042, 9.479, 6.569], [1.201, 2.533, 3.798], [4.058, 6.924, 2.342], [7.769, 3.676, 6.009], [5.999, 5.469, 4.484], [4.594, 8.372, 5.318], [7.526, 3.644, 9.439], [6.948, 6.649, 6.611], [1.788, 4.417, 9.572], [0.823, 7.514, 8.872], [6.381, 2.344, 1.242], [9.709, 3.404, 7.931], [9.56, 8.217, 6.05]], "Hf": [[9.377, 5.635, 4.102], [4.899, 4.664, 0.092], [9.293, 0.687, 6.018], [9.919, 9.087, 0.528], [7.333, 6.47, 1.58], [4.252, 0.409, 8.511], [4.589, 4.292, 7.268], [2.981, 1.704, 1.224], [1.259, 1.357, 8.955]], "N": [[9.035, 7.02, 0.131], [2.958, 0.373, 10.119], [2.509, 0.582, 7.484], [6.82, 7.717, 8.07]], "O": [[9.769, 7.804, 7.975], [6.809, 8.442, 1.881], [9.321, 9.915, 2.179], [4.328, 8.828, 9.148], [1.053, 5.057, 0.754], [2.051, 8.232, 7.863], [0.334, 9.605, 6.285], [1.735, 2.74, 10.414], [0.128, 0.254, 10.075], [6.327, 0.313, 8.528], [7.597, 2.078, 10.293], [8.263, 9.427, 9.821], [5.638, 6.073, 2.825], [6.617, 10.162, 3.667], [5.948, 4.207, 8.815], [7.601, 1.93, 5.42], [10.256, 1.425, 4.363], [1.097, 3.453, 8.105], [2.906, 3.266, 2.833], [4.699, 4.362, 4.878], [4.647, 1.672, 4.804], [4.368, 2.287, 7.306], [9.283, 4.25, 9.549], [6.477, 4.943, 6.486], [4.269, 8.601, 3.605], [8.485, 6.772, 5.852], [1.348, 8.263, 0.004], [0.298, 6.987, 5.028], [7.987, 3.239, 7.71], [4.371, 6.417, 7.824], [2.035, 2.636, 5.402], [9.902, 4.09, 6.168], [2.637, 5.066, 6.465], [2.531, 6.403, 3.234], [2.895, 7.792, 5.697], [9.997, 1.584, 7.663], [3.49, 4.299, 9.111], [1.421, 8.983, 3.35], [4.061, 0.398, 2.401], [4.682, 2.698, 0.713], [1.504, 5.956, 8.655], [8.978, 5.184, 2.081], [1.564, 1.018, 2.724], [8.406, 7.238, 3.245], [6.063, 2.559, 2.992], [3.526, 5.466, 1.314], [7.655, 4.611, 4.429], [5.791, 6.557, 0.031], [0.687, 4.282, 3.525], [8.168, 9.589, 6.659], [5.076, 9.56, 6.538], [2.789, 10.349, 5.123], [5.795, 7.086, 5.324], [4.006, 8.368, 1.279], [6.836, 4.23, 0.777], [9.228, 9.423, 4.496], [6.201, 0.449, 1.023]]}}, "run_times": ["melt and quench on the learned potential PET-MAD-S 1.6 (with VASP's single points, to correct its pressure), 6 runs (98 to 103 atoms): 5,927 to 10,222 s each on 4 vCPUs (AMD EPYC).", "r²SCAN+rVV10 relaxation in VASP, 6 runs (98 to 103 atoms): 323 to 523 s each on 16 vCPUs (AMD EPYC).", "r²SCAN response to a field in VASP, 4 runs (98 to 100 atoms): 519 to 1,683 s each on 16 vCPUs (AMD EPYC, Intel Xeon).", "r²SCAN+rVV10 force constants in VASP, 4 runs (98 to 100 atoms): 387 to 719 s each on 16 vCPUs (AMD EPYC, Intel Xeon).", "r²SCAN+rVV10 elastic constants in VASP, 6 runs (98 to 103 atoms): 534 to 1,084 s each on 16 vCPUs (AMD EPYC, Intel Xeon).", "HSE06 levels in VASP, 4 runs (98 to 100 atoms): 156 to 223 s each on 16 vCPUs (AMD EPYC).", "r²SCAN optical spectrum in VASP, 4 runs (98 to 100 atoms): 410 to 564 s each on 16 vCPUs (AMD EPYC)."]}